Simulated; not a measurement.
{"formula": "Zr2AgZn16", "space_group": "R3m", "property": "Bader charges", "method": {"name": "r²SCAN, with Bader's analysis of the density", "program": "our DFT code", "known_error": "In our tests on over 100 crystals, our DFT code's and VASP's mean charges of an element differed by 0.01 e in the median, and by about 0.3 e at most, in perchlorates, where our DFT code's match a calculation with all the electrons."}, "notes": ["Sites are numbered by element in the order of the structure's list, and are given only where an element's atoms differ by 0.05 e or more.", "A Bader charge is not an oxidation state: in a salt it's usually smaller, and in an alloy it also counts how the atoms share the space.", "Our own script averages the atoms' charges, and gives any maximum of the density on a bond between two like atoms of a non-metal or metalloid to those atoms.", "Electrons between the atoms, as in an electride, count as an atom's unless the density has a maximum there."], "values": {"mean_charges_e": {"Zr": 1.46, "Ag": -0.48, "Zn": -0.15}, "charges_of_unlike_sites_e": {"Zn1": -0.09, "Zn2": -0.17, "Zn3": -0.09, "Zn4": -0.21, "Zn5": -0.16}, "mean_basin_volumes_Å3": {"Zr": 16.7, "Ag": 18.3, "Zn": 14.4}}, "structure": {"cell": {"a": 8.739, "c": 12.788}, "sites": [["Zr", "3a", 0, 0, 0], ["Zr", "3a", 0, 0, 0.3233], ["Ag", "3a", 0, 0, 0.5647], ["Zn", "3a", 0, 0, 0.7713], ["Zn", "9b", 0.161, 0.839, 0.1475], ["Zn", "9b", 0.1678, 0.8322, 0.4962], ["Zn", "9b", 0.1729, 0.8271, 0.8449], ["Zn", "18c", 0.0316, 0.3646, 0.3294]], "relaxed_in": "r²SCAN", "starting_structure": "a calculated one from the Alexandria database"}, "ground_state": {"method": "r²SCAN", "program": "our DFT code", "energy_above_hull_meV_per_atom": 4, "magnetic_order": "none"}, "run_times": {"this_property": ["Our DFT code, r²SCAN single point with Bader charges (19 atoms, 400 k-points): 35 s on 16 vCPUs (AMD EPYC)."]}}